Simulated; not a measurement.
{"material": "amorphous SiO₂/largely crystalline HfO₂ with an oxide layer of 50% Rb and 50% Tb", "family": "dipole layers between amorphous silica and largely crystalline hafnia", "design": {"dopant": "Rb", "codopant": "Tb", "share": 50}, "added_cations_1e14_per_cm2": {"Rb": 3.63, "Tb": 3.63}, "method": "Learned potentials made this structure. NEP89 quenched the two films, and PET-MAD relaxed them, and then, with every mass set to 25 u, melted the middle of the stack at 5000 K, held it at 3200 K for 4.5 ps, cooled it to 1400 K in 9 ps and then to 100 K, and relaxed it. r²SCAN in our DFT code at 500 eV (PAW, Γ point, dipole correction) then relaxed it for up to 12 steps, towards 0.12 eV/Å. Atoms tagged 0 stayed where the potentials put them, and those tagged 2 moved as one body. The undoped stacks' and crystalline oxides' values were calculated beforehand in our DFT code, with the same PAW files. A threshold shift is the vacuum step of a blank, which is the same stack with a layer of HfO₂, less this stack's. The learned potential is poor for open 4f shells, so it melted Y in place of Tb, and only the DFT relaxation tells the two apart. There Tb is trivalent, with its 4f electrons held in the core, so their levels are left out of the gap.", "check_against_measurements": "This method missed its check: for six elements, differences between mean shifts were 0.32 V off, where 0.25 was allowed and predicting no change gives 0.44. That supports a large change's direction, and not its size. The other quantities are unchecked. No measured shift was compared for Rb. No measured shift was compared for Tb.", "limits": "There is no silicon channel, gate metal or fixed charge, and the layer was put at the interface by hand. The potentials have no explicit long-range electrostatics. PET-MAD's energies favour large dipoles more than r²SCAN's do, so it probably exaggerates differences between layers. The slab's free faces can set its gap. The melt's height is fixed by an assumed volume for each oxide, which the added thickness mostly repeats.", "note": "This is one small glass. Its step scatters from glass to glass by 0.6 to 1.2 V, depending on the layer, so only the mean of many is a prediction. A state's shares are as our DFT code divides it among the atoms, and another division would give other shares.", "caution": "Some of these results are doubtful; see the notes after them.", "zero_of_the_shifts": "The blank only adds HfO₂ to HfO₂, which should shift nothing, yet its vacuum step lies 0.26 ± 0.05 V from that of the stack with no layer, for an unknown cause. So the zero of these shifts is unsure by about that much, and those from the blank were mostly more negative than the measured ones.", "threshold_shift_of_all_cells_V": {"mean": -1.155, "standard_error": 0.095, "cells": 125, "mean_from_the_stack_with_no_layer": -0.887}, "r2SCAN": {"vacuum_step_hafnia_less_silica_eV": -1.809, "slab_gap_eV": 3.567, "highest_filled_state_shares": {"O": 0.94, "Si": 0.05, "Hf": 0.0, "Rb": 0.01, "Tb": 0.0}, "lowest_empty_state_shares": {"O": 0.41, "Si": 0.0, "Hf": 0.58, "Rb": 0.0, "Tb": 0.01}, "threshold_shift_V": 0.802, "largest_force_left_eV_per_angstrom": 0.079, "dopants": {"Rb": {"effective_coordination_number": 5.98, "oxygen_bond_angstrom": 2.939, "share_of_its_oxygens_on_Si": 0.77, "share_of_its_oxygens_on_Hf": 0.23}, "Tb": {"effective_coordination_number": 4.9, "oxygen_bond_angstrom": 2.241, "share_of_its_oxygens_on_Si": 0.47, "share_of_its_oxygens_on_Hf": 0.53}}, "Si_O_Si_bridges": 43, "oxygens_on_one_Si": 10, "O_O_bonds": 0}, "structure_from_the_learned_potentials": {"cell_angstrom": [10.5, 10.5, 29.0], "elements": "O Si O Si O O O O O O Si O Si O O O O Si O Si O O O Si O O Si O O O O Si Si Si O O Si O Si O O O O O O O Si Si Si O Si O Si Si O Si O O O O Si O Si Si O O O O O O Si O O Hf O O Hf Hf Hf Hf O Hf O O Hf O Hf Hf Hf Hf O Hf O O O Hf O O Hf Hf O O O O O O O O O O O Hf Hf O O O O O Hf O Hf Hf O Hf Hf O O O Hf O O O O O O O Hf O O O O O O O O Rb O Tb O Rb Rb Tb O Tb O O O Tb Rb O", "tags": "0111001110100100101001000110011000001110001100011101000001111011111110112112122221121222211112211221122221221212112122212112111222211211111212111111111111111111", "positions_angstrom": [[3.092, 1.121, 7.592], [1.057, 2.877, 14.962], [5.171, 6.133, 9.941], [7.088, 0.692, 11.731], [2.183, 6.984, 5.8], [3.866, 6.94, 7.841], [1.94, 2.436, 9.292], [7.545, 1.772, 10.552], [2.932, 9.829, 11.916], [9.058, 6.115, 8.51], [4.216, 10.117, 10.957], [5.565, 9.463, 7.433], [1.804, 0.98, 8.557], [1.512, 7.961, 10.578], [3.583, 2.873, 5.778], [0.832, 9.074, 6.439], [9.949, 2.701, 10.826], [8.568, 6.41, 6.999], [3.873, 0.939, 10.096], [7.041, 9.083, 7.995], [3.903, 4.361, 8.075], [0.347, 9.63, 12.198], [1.005, 6.893, 8.112], [4.42, 4.039, 6.56], [9.868, 6.897, 6.11], [8.001, 9.805, 11.736], [6.714, 2.395, 14.365], [9.535, 0.22, 5.431], [8.294, 2.97, 8.06], [0.242, 2.343, 13.587], [5.583, 0.099, 11.675], [8.001, 0.454, 5.964], [0.483, 0.132, 6.166], [3.167, 1.306, 5.987], [6.786, 10.088, 5.226], [8.024, 4.979, 6.377], [4.87, 7.237, 11.133], [1.546, 10.306, 9.66], [9.062, 5.86, 10.075], [7.524, 7.674, 7.241], [7.779, 2.079, 5.785], [0.487, 0.898, 7.612], [7.129, 8.88, 9.554], [8.597, 7.164, 10.958], [7.997, 10.326, 7.493], [5.934, 3.531, 6.767], [3.774, 6.914, 6.197], [8.55, 2.928, 9.888], [3.001, 2.283, 10.528], [4.425, 8.62, 10.34], [7.532, 3.424, 6.709], [6.307, 7.722, 11.799], [3.947, 5.738, 8.948], [5.308, 9.598, 5.836], [4.627, 8.132, 5.485], [0.841, 7.464, 6.588], [4.285, 0.281, 5.419], [5.454, 3.307, 13.86], [7.167, 1.272, 13.238], [0.885, 1.659, 16.116], [0.643, 2.876, 12.052], [4.343, 5.45, 5.733], [1.303, 6.651, 9.686], [7.552, 8.408, 11.026], [8.22, 4.489, 10.338], [0.131, 5.774, 10.4], [1.932, 1.905, 11.732], [2.614, 5.742, 9.841], [8.084, 3.219, 14.542], [1.712, 0.873, 5.354], [1.465, 9.524, 11.12], [3.95, 3.45, 11.01], [3.558, 3.198, 21.768], [6.213, 8.511, 18.01], [0.356, 4.232, 15.519], [8.759, 8.444, 23.722], [1.323, 8.248, 18.119], [10.056, 3.193, 23.35], [2.144, 8.446, 22.249], [4.808, 3.194, 23.352], [6.279, 10.194, 21.96], [3.808, 3.199, 19.673], [7.696, 4.928, 20.041], [8.808, 6.693, 21.764], [8.784, 10.177, 19.66], [8.758, 1.446, 23.722], [10.056, 6.693, 23.35], [10.057, 10.192, 23.351], [7.393, 1.444, 22.246], [1.106, 4.944, 18.548], [4.887, 8.5, 19.634], [6.286, 1.441, 18.258], [4.977, 10.381, 17.95], [8.808, 10.192, 21.765], [3.51, 8.446, 23.725], [6.398, 5.021, 18.383], [10.48, 6.562, 18.015], [3.509, 4.95, 23.726], [2.143, 4.947, 22.25], [3.848, 6.688, 19.695], [5.576, 8.354, 16.193], [0.7, 4.944, 23.772], [3.509, 1.447, 23.725], [8.759, 4.945, 23.723], [1.031, 6.696, 21.961], [7.632, 6.796, 18.157], [8.809, 3.194, 21.764], [5.952, 8.443, 23.77], [10.102, 1.253, 19.335], [6.281, 3.193, 21.961], [2.669, 2.977, 14.694], [4.807, 10.193, 23.351], [1.202, 1.642, 18.131], [6.638, 4.822, 16.417], [5.952, 1.443, 23.773], [7.709, 8.442, 20.154], [1.03, 3.194, 21.963], [1.03, 10.196, 21.962], [7.394, 4.944, 22.247], [2.472, 3.296, 18.051], [2.143, 1.445, 22.25], [9.028, 6.79, 19.576], [2.385, 1.545, 20.044], [7.393, 8.444, 22.247], [3.684, 10.254, 19.564], [2.381, 8.362, 19.998], [2.389, 4.926, 20.138], [3.558, 10.195, 21.766], [4.807, 6.693, 23.35], [6.279, 6.693, 21.96], [3.559, 6.696, 21.766], [4.928, 4.935, 19.926], [7.61, 1.467, 20.071], [0.701, 8.444, 23.774], [7.562, 10.206, 18.043], [10.359, 3.382, 18.053], [9.032, 3.18, 19.66], [4.93, 1.461, 19.843], [7.748, 3.128, 18.111], [0.701, 1.443, 23.774], [6.178, 1.816, 15.841], [5.952, 4.942, 23.772], [2.076, 10.272, 18.191], [5.144, 3.224, 18.047], [10.089, 8.718, 19.175], [9.531, 10.49, 14.275], [1.285, 4.327, 12.344], [4.542, 3.589, 15.883], [4.035, 6.559, 12.311], [0.812, 6.927, 13.224], [3.299, 0.087, 14.705], [8.785, 4.018, 16.294], [10.176, 4.977, 19.97], [3.444, 4.436, 12.853], [3.9, 5.441, 14.982], [5.078, 6.579, 18.023], [2.54, 6.507, 18.103], [3.792, 7.122, 16.2], [6.636, 6.057, 13.956], [1.935, 8.31, 16.251]]}, "structure_after_r2SCAN": {"cell_angstrom": [10.5, 10.5, 29.0], "elements": "O Si O Si O O O O O O Si O Si O O O O Si O Si O O O Si O O Si O O O O Si Si Si O O Si O Si O O O O O O O Si Si Si O Si O Si Si O Si O O O O Si O Si Si O O O O O O Si O O Hf O O Hf Hf Hf Hf O Hf O O Hf O Hf Hf Hf Hf O Hf O O O Hf O O Hf Hf O O O O O O O O O O O Hf Hf O O O O O Hf O Hf Hf O Hf Hf O O O Hf O O O O O O O Hf O O O O O O O O Rb O Tb O Rb Rb Tb O Tb O O O Tb Rb O", "tags": "0111001110100100101001000110011000001110001100011101000001111011111110112112122221121222211112211221122221221212112122212112111222211211111212111111111111111111", "positions_angstrom": [[3.092, 1.121, 7.592], [0.86, 3.131, 14.634], [5.168, 6.193, 9.928], [7.093, 0.728, 11.676], [2.183, 6.984, 5.8], [3.866, 6.94, 7.841], [1.922, 2.476, 9.22], [7.562, 1.808, 10.52], [2.991, 9.876, 11.825], [9.058, 6.115, 8.51], [4.23, 10.191, 10.825], [5.565, 9.463, 7.433], [1.804, 0.98, 8.557], [1.507, 7.997, 10.572], [3.583, 2.873, 5.778], [0.832, 9.074, 6.439], [9.987, 2.71, 10.59], [8.568, 6.41, 6.999], [3.879, 1.03, 10.009], [7.041, 9.083, 7.995], [3.903, 4.361, 8.075], [0.423, 9.714, 12.234], [1.005, 6.893, 8.112], [4.42, 4.039, 6.56], [9.868, 6.897, 6.11], [8.022, 9.844, 11.737], [6.573, 2.504, 14.185], [9.535, 0.22, 5.431], [8.294, 2.97, 8.06], [0.078, 2.46, 13.316], [5.608, 0.136, 11.52], [8.001, 0.454, 5.964], [0.483, 0.132, 6.166], [3.167, 1.306, 5.987], [6.786, 10.088, 5.226], [8.024, 4.979, 6.377], [4.808, 7.388, 11.02], [1.541, 10.334, 9.667], [9.029, 5.884, 10.073], [7.524, 7.674, 7.241], [7.779, 2.079, 5.785], [0.487, 0.898, 7.612], [7.162, 8.91, 9.548], [8.502, 7.148, 10.997], [7.997, 10.326, 7.493], [5.934, 3.531, 6.767], [3.774, 6.914, 6.197], [8.538, 2.95, 9.8], [3.025, 2.377, 10.416], [4.412, 8.723, 10.141], [7.532, 3.424, 6.709], [6.21, 7.873, 11.748], [3.947, 5.738, 8.948], [5.308, 9.598, 5.836], [4.627, 8.132, 5.485], [0.841, 7.464, 6.588], [4.285, 0.281, 5.419], [5.292, 3.344, 13.622], [7.075, 1.295, 13.188], [0.648, 1.964, 15.804], [0.603, 2.942, 11.825], [4.343, 5.45, 5.733], [1.291, 6.688, 9.684], [7.529, 8.459, 11.029], [8.208, 4.496, 10.34], [0.092, 5.867, 10.4], [1.976, 2.031, 11.652], [2.603, 5.767, 9.843], [7.922, 3.378, 14.289], [1.712, 0.873, 5.354], [1.498, 9.551, 11.117], [3.972, 3.567, 10.827], [3.364, 3.594, 21.317], [6.041, 8.9, 17.558], [0.186, 4.539, 15.084], [8.565, 8.841, 23.272], [1.155, 8.618, 17.647], [9.862, 3.59, 22.9], [1.95, 8.842, 21.799], [4.614, 3.59, 22.902], [6.085, 10.59, 21.51], [3.645, 3.592, 19.246], [7.516, 5.326, 19.598], [8.614, 7.089, 21.314], [8.616, 10.553, 19.22], [8.564, 1.843, 23.272], [9.862, 7.089, 22.9], [9.863, 10.589, 22.901], [7.199, 1.84, 21.796], [0.946, 5.336, 18.094], [4.703, 8.876, 19.208], [6.137, 1.795, 17.837], [4.818, 10.732, 17.545], [8.614, 10.589, 21.314], [3.316, 8.843, 23.275], [6.218, 5.426, 17.948], [10.308, 6.935, 17.534], [3.315, 5.347, 23.276], [1.949, 5.343, 21.8], [3.662, 7.085, 19.246], [5.437, 8.757, 15.752], [0.506, 5.34, 23.322], [3.315, 1.843, 23.274], [8.565, 5.342, 23.273], [0.837, 7.092, 21.511], [7.484, 7.176, 17.691], [8.615, 3.59, 21.314], [5.758, 8.839, 23.32], [9.923, 1.639, 18.957], [6.087, 3.59, 21.511], [2.472, 3.207, 14.4], [4.613, 10.589, 22.901], [1.037, 2.01, 17.788], [6.47, 5.182, 15.992], [5.758, 1.84, 23.323], [7.534, 8.828, 19.704], [0.836, 3.59, 21.513], [0.836, 10.592, 21.512], [7.2, 5.34, 21.796], [2.34, 3.666, 17.595], [1.949, 1.842, 21.8], [8.856, 7.186, 19.112], [2.191, 1.95, 19.617], [7.199, 8.841, 21.797], [3.518, 10.622, 19.127], [2.186, 8.735, 19.55], [2.202, 5.321, 19.687], [3.364, 10.592, 21.316], [4.613, 7.09, 22.9], [6.085, 7.09, 21.509], [3.365, 7.093, 21.316], [4.744, 5.348, 19.498], [7.43, 1.842, 19.635], [0.507, 8.841, 23.324], [7.416, 10.575, 17.601], [10.22, 3.752, 17.659], [8.867, 3.567, 19.236], [4.723, 1.832, 19.414], [7.605, 3.501, 17.695], [0.507, 1.84, 23.324], [6.056, 2.039, 15.685], [5.758, 5.339, 23.322], [1.918, 10.645, 17.756], [5.024, 3.621, 17.694], [9.906, 9.105, 18.681], [9.472, 10.572, 14.267], [1.168, 4.42, 12.116], [4.298, 3.817, 15.581], [3.899, 6.784, 12.173], [0.563, 7.004, 13.233], [2.928, 0.374, 14.361], [8.624, 4.408, 15.934], [10.0, 5.39, 19.511], [3.28, 4.639, 12.58], [3.739, 5.652, 14.677], [4.911, 6.982, 17.574], [2.382, 6.897, 17.632], [3.679, 7.478, 15.694], [6.675, 5.749, 13.294], [1.739, 8.648, 15.78]]}, "notes_on_the_results": {"known_limit": "Where our DFT code holds a lanthanide's 4f shell in the core, it uses pslibrary's PAW files with an added f projector. That projector was set by agreement with VASP, so a repeat in VASP isn't wholly independent. "}, "run_times": ["melt and quench of 2 cells with the learned potential PET-MAD, 64 runs (160 atoms): 2,003 to 4,885 s each on 4 vCPUs (AMD EPYC, Intel Xeon).", "r²SCAN relaxation in our DFT code, 125 runs (160 atoms): 117 to 984 s each on 16 vCPUs (AMD EPYC, Intel Xeon).", "HSE06 single point in our DFT code, 4 runs (160 atoms): 508 to 634 s each on 16 vCPUs (AMD EPYC)."]}